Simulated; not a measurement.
{"step": "Ta(NH3)I4* → Ta(NH2)I4* + H*", "face": "ε-TaN(10-11)", "about": "Part of a network of reactions for the thermal atomic layer deposition of TaN on itself. The slab was cut from the crystal at rev-vdW-DF2's lattice (a = 5.210, c = 2.913 Å), and is 9.2 Å thick, with its lowest 58% of atoms held and N outermost. In rev-vdW-DF2 it had the lowest surface energy of 12 endings with the film's own formula, of 4 low-index faces that aren't polar, each in its smallest cell. In rev-vdW-DF2's tests of this slab with Cl, CO and an adatom, a finer k-mesh than the energies' moved an energy of adsorption by up to 0.02 eV (0.7%), a wider cell (where the site was the same) by 0.006 eV (0.3%), and more held layers by 0.03 eV (1.1%), where the percentages are of those energies' mean size. Vibrations are taken on a rigid slab, so by the reduced mass the stretch of a bond to one of its N, other than H's, can be a quarter or more too low. The film is taken to be this form of the crystal, though it may grow in another, or be amorphous.", "method": "Plane-wave PAW DFT in our DFT code. rev-vdW-DF2 made the structures and vibrations, from starts that learned potentials proposed, and r²SCAN+rVV10, optB88-vdW and RPBE are single points on those structures. optB88-vdW is close kin to rev-vdW-DF2, so their agreement shows little, and RPBE has no dispersion, so it binds large fragments too weakly. A star marks what is adsorbed. Each fragment is alone in its cell on a clean face, where a film that grows is crowded and rough. Energies are electronic, with no zero-point energy unless they say so. The slab is Ta48N48, with its lowest 56 atoms held, in a cell of 1.12 nm² by 27.5 Å, with a dipole correction. Its k-mesh is 2×2 shifted for structures and 3×3 shifted for energies, which are extrapolated from a Gaussian smearing of 0.2 eV. Each energy had a search for lower electronic states. rev-vdW-DF2's also tested for a magnet, and the other methods have spin only where it found one. Wavenumbers are with the slab held still, so by the reduced mass the stretch of a bond to one of its atoms is too low, by up to about half where that atom is much the lighter. Reactants and products are each at their lowest found, and apart, from runs that aren't among those timed here. Atoms count as bonded within 1.22 times the sum of their covalent radii plus 0.1 Å, and hollows of different stacking aren't told apart.", "search": "The learned potential PET-MAD began 18 scans and 40 guesses with the bonds half made, and refined the lowest, which it also tried at 24 other places. Another learned potential climbed from 32 copies of the lowest tops. DFT tried 2 of the lowest paths, and a lower one may exist. Moves between sites and conformers are taken to be faster than the step. One calculator jumped between all these structures, which is the likely cause of any warning on its trajectory's energy.", "known_errors": ["Against 15 barriers of small molecules on Ru, Rh, Ir and NiAl, derived from measurements (three are those of functionals that match molecular beams, one of them RPBE), the mean absolute error was 0.41 eV (46% of the mean size) in rev-vdW-DF2, 0.50 (55%) in r²SCAN+rVV10, 0.35 (39%) in optB88-vdW and 0.16 (18%) in RPBE. On average rev-vdW-DF2 put the 7 from the gas 0.56 eV (77%) too low, the 5 splittings on the surface 0.29 eV (31%) too low and the 3 recombinations 0.28 eV (22%) too high. In rev-vdW-DF2, 29 differences between them of over 0.2 eV (0.87 on average) were 58% off, and 86% had the right sign. So rev-vdW-DF2 missed our pass mark (0.2 eV and 25%, with differences under 50% off and 85% right in sign). RPBE met it. Trends between faces are barely tested. No measured case had a halogen, a precursor or a large ligand, or was on Mo or a silicide.", "In all 26 whole reactions that were checked against tabulated enthalpies (of metal halides, carbonyls and RuO₄), all four methods put the way from the gaseous precursor to the film too far uphill, by a mean 1.6 to 1.9 eV a molecule (47% to 57% of the mean size). Their spread doesn't show this error, and how it's shared among the steps is unknown.", "A random 162 steps were searched again on PET-MAD alone, about three times as hard and from another seed. In rev-vdW-DF2 its top was over 0.1 eV lower (about 14% of a typical barrier) in 24, and that much higher in 11. Only 10 of the lower ones were converged saddles that lead to the products, and those were at most 0.5 eV lower.", "As a test of the program alone, VASP made r²SCAN+rVV10 single points on the same structures for 1099 steps of smaller fragments without spin. Its barriers differed from our DFT code's by a mean 0.004 eV (0.6% of their mean size), and by at most 0.03."], "outcome": "On the lowest proposed path DFT couldn't converge this step's saddle, so the barrier is only an estimate, which may be too high or too low. The top is no stationary point: DFT relaxed it with its reacting coordinates held where PET-MAD's path was highest, and with springs on any other bond within the adsorbate that was about to part. ", "reaction_energy_eV": {"rev-vdW-DF2": -1.25, "r²SCAN+rVV10": -1.32, "optB88-vdW": -1.27, "RPBE": -1.01, "range": "0.31 eV, 26% of their mean size (0.07 eV without RPBE)", "signs": "agree"}, "in_rev-vdW-DF2": {"apart": {"Ta(NH3)I4*": "Ta to 1 N and 2 Ta; I to 1 Ta (×2); I to 2 Ta", "Ta(NH2)I4*": "Ta to 1 N and 3 Ta; I to 2 Ta (×2); I to 1 Ta; N to 1 Ta", "H*": "H to 2 Ta"}, "at_the_top": {"bonds_to_the_slab_Å": {"Ta1–N(s)": [2.12], "Ta1–Ta(s)": [2.85, 2.97, 3.66], "I2–Ta(s)": [2.82, 3.19], "I3–Ta(s)": [2.79], "I4–Ta(s)": [2.8], "H7–N(s)": [1.24]}, "own_bonds_Å": {"Ta1–I2": 3.06, "Ta1–I3": 2.91, "Ta1–I4": 3.37, "Ta1–I5": 2.78, "Ta1–N6": 2.13, "N6–H8": 1.03, "N6–H9": 1.03}, "bader_charge_e": -0.28, "bader_charges_e": {"Ta1": 1.56, "I2": -0.44, "I3": -0.41, "I4": -0.46, "I5": -0.49, "N6": -1.2, "H7": 0.47, "H8": 0.34, "H9": 0.36}, "work_function_eV": {"clean": 4.28, "with_it": 4.8}, "d_band_centre_of_the_bonded_atoms_when_clean_eV": 0.88, "largest_move_of_a_slab_atom_Å": 0.14, "wavenumbers_cm-1": "1165i 7 22 40 46 47 66 76 81 83 111 117 125 131 136 177 243 324 488 563 752 788 1247 1370 1477 3306 3394", "structure_Å": "Ta1 0.00 0.00 1.67; I2 2.60 1.62 1.76; I3 -2.81 0.57 2.17; I4 2.56 -2.13 2.16; I5 0.23 0.65 4.36; N6 -0.63 -2.01 2.03; H7 -0.30 -3.02 1.08; H8 -1.65 -2.10 2.00; H9 -0.32 -2.33 2.95; Ta(s) -0.64 -2.11 -1.25; Ta(s) 1.25 0.40 -0.87; Ta(s) -1.98 0.45 -0.49; N(s) -0.28 1.43 0.14; Ta(s) 3.46 3.04 -0.52; Ta(s) 3.46 -2.16 -0.49; N(s) -0.27 -3.76 0.10"}}, "notes": ["Past the top further bonds part, to give Ta(NH2)I2* + H* + 2 I*, so the path doesn't end at the equation's products, and any backward rate follows only from detailed balance."], "run_times": ["a search for a fragment's poses with the learned potential PET-MAD (105 atoms): 787 s on 16 vCPUs (AMD EPYC).", "a search for a step's saddles with the learned potential PET-MAD (105 atoms): 2,051 s on 16 vCPUs (Intel Xeon).", "rev-vdW-DF2 search for a saddle and its ends in our DFT code, with the learned potential PET-MAD choosing the steps, 2 runs (105 atoms): 4,358 to 9,024 s each on 16 vCPUs (Intel Xeon).", "rev-vdW-DF2 relaxation of a slab in our DFT code (96 atoms): 72 s on 16 vCPUs (AMD EPYC).", "rev-vdW-DF2 single point on a slab in our DFT code, with a search for lower electronic states, 3 runs (96 to 105 atoms): 88 to 801 s each on 16 vCPUs (AMD EPYC, Intel Xeon).", "r²SCAN+rVV10 single point on a slab in our DFT code, with a search for lower electronic states, 2 runs (96 to 105 atoms): 280 to 420 s each on 16 vCPUs (AMD EPYC).", "optB88-vdW single point on a slab in our DFT code, with a search for lower electronic states, 2 runs (96 to 105 atoms): 127 to 334 s each on 16 vCPUs (Intel Xeon).", "RPBE single point on a slab in our DFT code, with a search for lower electronic states, 2 runs (96 to 105 atoms): 103 to 136 s each on 16 vCPUs (Intel Xeon).", "searches for saddles and their ends with a learned potential, and not DFT (105 atoms): 21 s on one shared H100.", "rev-vdW-DF2 force constants of an adsorbate by finite differences in our DFT code, 2 runs (105 atoms): 641 to 1,850 s each on 16 vCPUs (AMD EPYC, Intel Xeon)."]}